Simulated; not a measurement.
{"step": "SiI3CH2CHCH2* → CH2CHCH2* + SiI3*", "face": "CoSi₂(111)", "about": "Part of a network of reactions for the thermal atomic layer deposition of CoSi2 on itself. The slab was cut from the crystal at rev-vdW-DF2's lattice (a = 5.349 Å), and is 10.7 Å thick, with its lowest 50% of atoms held and Si outermost. In rev-vdW-DF2 it had the lowest surface energy of 18 endings of 9 low-index faces that aren't polar, each in its smallest cell, at chemical potentials midway between those of the film's equilibria with its two neighbouring solids. In rev-vdW-DF2's tests of this slab with Cl, CO and an adatom, a finer k-mesh than the energies' moved an energy of adsorption by up to 0.02 eV (1.6%), a wider cell (where the site was the same) by 0.01 eV (1.2%), and more held layers by 0.09 eV (7.5%), where the percentages are of those energies' mean size.", "method": "Plane-wave PAW DFT in our DFT code. rev-vdW-DF2 made the structures and vibrations, from starts that learned potentials proposed, and r²SCAN+rVV10, optB88-vdW and RPBE are single points on those structures. optB88-vdW is close kin to rev-vdW-DF2, so their agreement shows little, and RPBE has no dispersion, so it binds large fragments too weakly. A star marks what is adsorbed. Each fragment is alone in its cell on a clean face, where a film that grows is crowded and rough. Energies are electronic, with no zero-point energy unless they say so. The slab is Co36Si72, with its lowest 54 atoms held, in a cell of 1.12 nm² by 30 Å, with a dipole correction. Its k-mesh is 2×2 shifted for structures and 3×3 shifted for energies, which are extrapolated from a Gaussian smearing of 0.2 eV. Each energy had a search for lower electronic states. rev-vdW-DF2's also tested for a magnet, and the other methods have spin only where it found one. Wavenumbers are with the slab held still, so by the reduced mass the stretch of a bond to one of its atoms is too low, by up to about half where that atom is much the lighter. Reactants and products are each at their lowest found, and apart, from runs that aren't among those timed here. For a metal complex that any cycle doses, a whole silane, H2, O2, O3 and N2O, that is only among the forms in which it lands from the gas. Free molecules and solids were relaxed in rev-vdW-DF2 too, in cells and meshes of their own, and each method has one cutoff for them and the slab. Atoms count as bonded within 1.22 times the sum of their covalent radii plus 0.1 Å, and hollows of different stacking aren't told apart.", "search": "The learned potential PET-MAD began 18 scans and 40 guesses with the bonds half made, and refined the lowest, which it also tried at 24 other places. Another learned potential climbed from 32 copies of the lowest tops. DFT tried 3 of the lowest paths, and a lower one may exist. Moves between sites and conformers are taken to be faster than the step. One calculator jumped between all these structures, which is the likely cause of any warning on its trajectory's energy.", "known_errors": ["Against 15 barriers of small molecules on Ru, Rh, Ir and NiAl, derived from measurements (three are those of functionals that match molecular beams, one of them RPBE), the mean absolute error was 0.41 eV (46% of the mean size) in rev-vdW-DF2, 0.50 (55%) in r²SCAN+rVV10, 0.35 (39%) in optB88-vdW and 0.16 (18%) in RPBE. On average rev-vdW-DF2 put the 7 from the gas 0.56 eV (77%) too low, the 5 splittings on the surface 0.29 eV (31%) too low and the 3 recombinations 0.28 eV (22%) too high. In rev-vdW-DF2, 29 differences between them of over 0.2 eV (0.87 on average) were 58% off, and 86% had the right sign. So rev-vdW-DF2 missed our pass mark (0.2 eV and 25%, with differences under 50% off and 85% right in sign). RPBE met it. Trends between faces are barely tested. No measured case had a halogen, a precursor or a large ligand, or was on Mo or a silicide.", "A random 162 steps were searched again on PET-MAD alone, about three times as hard and from another seed. In rev-vdW-DF2 its top was over 0.1 eV lower (about 14% of a typical barrier) in 24, and that much higher in 11. Only 10 of the lower ones were converged saddles that lead to the products, and those were at most 0.5 eV lower.", "As a test of the program alone, VASP made r²SCAN+rVV10 single points on the same structures for 1099 steps of smaller fragments without spin. Its barriers differed from our DFT code's by a mean 0.004 eV (0.6% of their mean size), and by at most 0.03."], "outcome": "The top is a saddle that was converged on DFT's forces, with a negative curvature along its mode. DFT relaxations from its two sides gave the structures before and after it. Those could stop at 0.05 eV/Å, so either may be a shelf and no true minimum.", "top_above_the_reactants_eV": {"rev-vdW-DF2": 1.17, "r²SCAN+rVV10": 1.47, "optB88-vdW": 1.12, "RPBE": 1.38, "range": "0.35 eV, 27% of their mean size (0.35 eV without RPBE)"}, "top_above_the_free_molecule_eV": {"rev-vdW-DF2": 0.23, "r²SCAN+rVV10": 0.23, "optB88-vdW": 0.23, "RPBE": 1.78, "range": "1.55 eV, 251% of their mean size (0.00 eV without RPBE)", "signs": "agree"}, "reaction_energy_eV": {"rev-vdW-DF2": -0.94, "r²SCAN+rVV10": -1.05, "optB88-vdW": -0.8, "RPBE": -0.54, "range": "0.51 eV, 61% of their mean size (0.25 eV without RPBE)", "signs": "agree"}, "rates": {"about": "By transition-state theory, at kT/h over the highest in free energy of the top and the two sides, with no tunnelling, diffusion or count of equivalent paths. Where two fragments meet, a constant is per site, and is to be multiplied by both coverages. The adsorbate's atoms vibrate harmonically on a rigid slab, with imaginary modes and those under 50 cm⁻¹ raised to that, which understates the entropy of what is loosely bound.", "°C": [200, 300, 400], "forward": {"rev-vdW-DF2_zero_point_change_to_the_top_eV": -0.04, "rev-vdW-DF2_prefactor_over_the_top_at_300_°C_per_s": "3.9e+13", "log10_rate_constant_per_s": {"rev-vdW-DF2": [1.5, 3.6, 5.2], "r²SCAN+rVV10": [-1.7, 1.0, 3.0], "optB88-vdW": [2.0, 4.1, 5.6], "RPBE": [-0.8, 1.8, 3.6], "range": [3.7, 3.1, 2.6], "range_without_RPBE": [3.7, 3.1, 2.6]}}, "backward": {"rev-vdW-DF2_zero_point_change_to_the_top_eV": -0.03, "rev-vdW-DF2_prefactor_over_the_top_at_300_°C_per_s": "1.3e+13", "log10_rate_constant_per_s": {"rev-vdW-DF2": [-9.1, -5.2, -2.4], "r²SCAN+rVV10": [-13.4, -8.8, -5.5], "optB88-vdW": [-7.2, -3.6, -1.1], "RPBE": [-7.1, -3.5, -1.0], "range": [6.3, 5.3, 4.5], "range_without_RPBE": [6.2, 5.2, 4.4]}}, "from_the_gas": {"about": "Of an ideal gas that is trapped at every collision, and then either leaves or takes this step, on 15 sites a nm².", "collisions_per_site_and_s_at_10_Pa": [3800.0, 3500.0, 3200.0], "log10_chance_per_collision": {"rev-vdW-DF2": [-8.9, -8.4, -8.0], "r²SCAN+rVV10": [-8.9, -8.3, -7.9], "optB88-vdW": [-8.9, -8.3, -7.9], "RPBE": [-25.4, -22.0, -19.5], "range": [16.5, 13.7, 11.6], "range_without_RPBE": [0.0, 0.1, 0.1]}}}, "in_rev-vdW-DF2": {"apart": {"SiI3CH2CHCH2*": "C to 1 Co and 1 Si (×2)", "CH2CHCH2*": "C to 1 Co and 1 Si; C to 1 Co; C to 1 Si", "SiI3*": "I to 1 Si (×3); Si to 1 Co and 3 Si"}, "along_the_path": {"before": {"eV_against_the_top_on_the_structures_mesh": -1.16, "parting_C6–Si9_Å": 1.88, "bonded": "C to 1 Co and 1 Si (×2)"}, "top": {"eV_against_the_top_on_the_structures_mesh": 0.0, "parting_C6–Si9_Å": 2.48, "bonded": "C to 1 Si; C to 1 Co; I to 1 Si"}, "after": {"eV_against_the_top_on_the_structures_mesh": -0.66, "parting_C6–Si9_Å": 3.78, "bonded": "C to 1 Si; C to 1 Co and 1 Si (×2); I to 1 Si (×2)"}}, "at_the_top": {"bonds_to_the_slab_Å": {"C1–Si(s)": [1.93], "C4–Co(s)": [2.19], "I12–Si(s)": [2.82]}, "own_bonds_Å": {"C1–C4": 1.5, "C4–C6": 1.43, "Si9–I10": 2.56, "Si9–I11": 2.52, "Si9–I12": 2.74}, "bader_charge_e": -0.88, "bader_charges_e": {"C1": -0.58, "C4": -0.13, "C6": -0.19, "Si9": 0.91, "I10": -0.4, "I11": -0.4, "I12": -0.32}, "work_function_eV": {"clean": 5.15, "with_it": 5.19}, "d_band_centre_of_the_bonded_atoms_when_clean_eV": -1.26, "largest_move_of_a_slab_atom_Å": 0.26, "wavenumbers_cm-1": "274i 13 20 23 32 39 50 61 72 90 132 166 193 217 280 309 378 402 551 700 813 820 889 966 1000 1045 1147 1164 1323 1386 1396 2960 2969 2983 3028 3083", "structure_Å": "C1 0.00 0.00 1.94; H2 -0.84 0.23 2.62; H3 0.53 -0.91 2.27; C4 0.92 1.15 1.68; H5 0.44 2.13 1.79; C6 2.32 1.10 1.99; H7 2.76 0.17 2.35; H8 3.01 1.87 1.63; Si9 2.92 2.53 3.93; I10 1.48 4.55 3.30; I11 3.44 2.79 6.38; I12 5.33 3.27 2.86; Si(s) -0.50 -0.19 0.09; Co(s) 1.50 1.02 -0.43; Si(s) 5.26 3.16 0.05"}}, "notes": ["SiI3CH2CHCH2* is taken as it lands from the gas, with no full bond from its Si to the slab. A form with one may be much lower, and may be the one in which it lands on another face.", "In RPBE the reactant lies above the free molecule at this structure, so that method's rates here mean little."], "run_times": ["a search for a fragment's poses with the learned potential PET-MAD (120 atoms): 1,133 s on 16 vCPUs (AMD EPYC).", "a search for a step's saddles with the learned potential PET-MAD (120 atoms): 4,879 s on 16 vCPUs (AMD EPYC).", "rev-vdW-DF2 search for a saddle and its ends in our DFT code, with the learned potential PET-MAD choosing the steps, 2 runs (120 atoms): 1,033 to 1,146 s each on 16 vCPUs (AMD EPYC).", "rev-vdW-DF2 relaxation of a slab in our DFT code (108 atoms): 32 s on 16 vCPUs (AMD EPYC).", "rev-vdW-DF2 single point on a slab in our DFT code, with a search for lower electronic states, 3 runs (108 to 120 atoms): 27 to 522 s each on 16 vCPUs (AMD EPYC).", "r²SCAN+rVV10 single point on a slab in our DFT code, with a search for lower electronic states, 2 runs (108 to 120 atoms): 159 to 177 s each on 16 vCPUs (AMD EPYC).", "optB88-vdW single point on a slab in our DFT code, with a search for lower electronic states, 2 runs (108 to 120 atoms): 43 to 60 s each on 16 vCPUs (AMD EPYC).", "RPBE single point on a slab in our DFT code, with a search for lower electronic states, 2 runs (108 to 120 atoms): 38 to 49 s each on 16 vCPUs (AMD EPYC).", "searches for saddles and their ends with a learned potential, and not DFT (120 atoms): 23 s on one shared H100.", "rev-vdW-DF2 force constants of an adsorbate by finite differences in our DFT code, 2 runs (120 atoms): 485 to 959 s each on 16 vCPUs (AMD EPYC)."]}